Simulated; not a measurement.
{"formula": "HfTa4Ru5", "space_group": "P4/mmm", "property": "relaxed structure and formation energy", "method": {"name": "r²SCAN", "program": "our DFT code", "known_error": "On alloys and other crystals with few anions or none in our tests, it missed measured formation enthalpies by 0.05 eV per atom and volumes by 1.5% on average. Its competing phases and elements may have used any of our builds. Put on one zero, their energies agreed within 0.13 meV per atom in nine of ten, but about one magnetic run in fifty ended in another state."}, "notes": ["A learned potential took the relaxation's first steps, and DFT finished it. No distortion of lower symmetry was looked for, except any that an order of spins or orbitals brings, so the crystal may be unstable against one.", "The values with spin–orbit coupling rest on a further run, with no atom moved and the spins started along c. All the others leave it out. In our tests on six compounds, our DFT code and VASP differed by 0.01 eV per atom on average in the coupling's effect on the formation energy.", "The hull is built from a list of measured and predicted phases of these elements, in the same method. Most of those were relaxed by a learned potential and then loosely by DFT, which in a few left the potential's cell as it was.", "In our tests the cohesive energies of 22 transition metals missed by 0.4 eV per atom on average, and a compound carries its elements' errors in proportion.", "The states at the Fermi level are averaged over about 0.1 eV.", "A label such as Ta1 counts that element's sites, in the structure's order.", "The formation energy is relative to hcp Hf, bcc Ta and hcp Ru.", "Our list of phases has no other structure of this formula, so none was compared."], "caution": "Some of these results are doubtful; see the notes after them.", "structure": {"cell": {"a": 3.086, "c": 16.758}, "sites": [["Hf", "1a", 0, 0, 0], ["Ta", "2g", 0, 0, 0.2005], ["Ta", "2g", 0, 0, 0.4002], ["Ru", "1d", 0.5, 0.5, 0.5], ["Ru", "2h", 0.5, 0.5, 0.106], ["Ru", "2h", 0.5, 0.5, 0.3003]], "relaxed_in": "r²SCAN", "before_relaxation": {"source": "a calculated one from the Alexandria database", "space_group": "P4/mmm", "cell": {"a": 3.234, "c": 15.517}, "sites": [["Hf", "1a", 0, 0, 0], ["Ta", "2g", 0, 0, 0.2043], ["Ta", "2g", 0, 0, 0.401], ["Ru", "1d", 0.5, 0.5, 0.5], ["Ru", "2h", 0.5, 0.5, 0.1049], ["Ru", "2h", 0.5, 0.5, 0.3036]]}}, "values": {"formation_energy_eV_per_atom": -0.44, "energy_above_hull_meV_per_atom": 75, "cohesive_energy_eV_per_atom": 7.41, "band_gap_eV": 0.0, "states_at_fermi_level_per_eV_per_atom": 0.68, "unenhanced_sommerfeld_coefficient_mJ_per_K2_per_mol_of_atoms": 1.6, "density_g_per_cm3": 14.65, "volume_Å3_per_atom": 15.96, "magnetic_order": "ferrimagnetic", "kind_of_order_is_decided_in_this_method": true, "net_moment_μB_per_formula_unit": 0.08, "formation_energy_with_spin_orbit_eV_per_atom": -0.451, "band_gap_with_spin_orbit_eV": 0.0, "states_at_fermi_level_with_spin_orbit_per_eV_per_atom": 0.69, "dimensions_of_bonding": 3, "is_polar": false, "nearest_neighbours_Å": {"Ta–Ru": 2.7, "Hf–Ru": 2.81}, "neighbours": {"Hf": "8 Ru at 2.81 Å, 4 Hf at 3.09 Å and 2 Ta at 3.36 Å", "Ta1": "8 Ru (4 at 2.70 and 4 at 2.75 Å), 5 Ta (4 at 3.09 and 1 at 3.35 Å) and 1 Hf at 3.36 Å", "Ta2": "8 Ru at 2.75 Å and 6 Ta (4 at 3.09, 1 at 3.34 and 1 at 3.35 Å)", "Ru1": "8 Ta at 2.75 Å and 4 Ru at 3.09 Å", "Ru2": "4 Ta at 2.70 Å, 4 Hf at 2.81 Å and 4 Ru at 3.09 Å", "Ru3": "8 Ta at 2.75 Å and 4 Ru at 3.09 Å"}, "lowest_mixture_of_other_formulas": [{"formula": "TaRu", "space_group": "P2/m", "share_of_atoms": 0.8, "formation_energy_eV_per_atom": -0.429, "structure_is_from": "our own calculations"}, {"formula": "HfRu", "space_group": "Pm-3m", "share_of_atoms": 0.2, "formation_energy_eV_per_atom": -0.864, "structure_is_from": "the Materials Project"}], "energy_above_that_mixture_meV_per_atom": 75}, "notes_on_the_results": {"notes": ["DFT often gives a metal weak moments that the real one lacks, so this one's may not be real."]}, "run_times": {"relaxation_and_ground_state": ["The learned potential PET-MAD, first guess at the structure, which DFT may not use (10 atoms): 10 s on 4 vCPUs (Intel Xeon).", "Our DFT code, r²SCAN single point, 16 runs (10 atoms): from 11 s (256 k-points, light settings) to 84 s (256 k-points, spin-polarised, light settings) on 4 vCPUs (AMD EPYC), summing to 8.2 min.", "Our DFT code, r²SCAN single point, 19 runs (spin-polarised): from 14 s (10 atoms, 576 k-points) to 67 s (40 atoms, 64 k-points, light settings) on 16 vCPUs, summing to 8.2 min.", "Our DFT code, r²SCAN relaxation, 8 runs (spin-polarised): from 18 s (10 atoms, 256 k-points, 6 steps) to 2.8 min (20 atoms, 120 k-points, 12 steps) on 16 vCPUs, summing to 13 min.", "Our DFT code, r²SCAN single point, 9 runs (20 atoms, 128 k-points, spin-polarised, light settings): 25 s to 7.2 min each on 16 vCPUs (AMD EPYC), summing to 21 min.", "Our DFT code, r²SCAN single point with band energies (10 atoms, 512 k-points, bands at 162 k-points, spin-polarised): 28 s on 16 vCPUs (AMD EPYC).", "Our DFT code, r²SCAN single point with density of states (10 atoms, 162 k-points, 1,296-point k-mesh for the density of states, spin-polarised): 14 s on 16 vCPUs (AMD EPYC).", "Our DFT code, r²SCAN+SOC single point with density of states (10 atoms, 162 k-points, 1,296-point k-mesh for the density of states): 56 s on 16 vCPUs (AMD EPYC).", "Together these used 12 vCPU-hours."]}}